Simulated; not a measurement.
{"formula": "CoRuIr2", "space_group": "I4/mmm", "property": "Mössbauer parameters", "of": {"nucleus": "99Ru"}, "method": {"name": "r²SCAN", "program": "dft", "known_error": "In our tests its isomer shifts missed 11 measured ones by 0.06 mm/s on average, of a range of 1.9."}, "notes": ["The parameters are for atoms at rest. Velocities are for the γ ray of 89.4 keV. The coupling is eQVzz, for the excited level's tabulated quadrupole moment Q of +231 mb (Stone, IAEA, INDC(NDS)-0833, 2021).", "The hyperfine field rests on the calculated magnetic order, leaves out its orbital and dipolar parts, which can be as large, and isn't given as a value. In our tests on two oxides, with parallel spins, it was 0.9 and 2.9 times the measured one.", "The isomer shift is against Ru metal, from the density at the nucleus by a straight line that is fitted to the measured shifts of 11 sites. Four of those are complex ions, which we calculated in salts of our own choice. We haven't compared this nucleus's calculated couplings with measured ones.", "Spin–orbit coupling is left out, which can move the gradients at and beside Ir. In our tests it moved some heavy elements' by next to nothing, and Bi's in Bi₂Se₃ by over half.", "The gradients are those of the magnetic state, whose order, uneven filling of the orbitals or slight distortion can give a site a gradient or an asymmetry that the structure's symmetry forbids.", "The remaining notes are on the crystal's structure and ground state.", "r²SCAN puts the magnetic metals Cr, Fe and Co too low in energy beside many of their compounds, so one that has been made can seem unstable, most of all where that element is among its competing phases.", "r²SCAN can give a metal moments that are too large, or that the real one lacks, and can choose the wrong order."], "caution": "The crystal's structure or ground state is in some doubt; see the notes after the results.", "values": {"sites": {"Ru": {"isomer_shift_mm_per_s": -0.13, "quadrupole_coupling_mm_per_s": -0.05, "Vzz_1e21_V_per_m2": -0.64, "asymmetry": 0, "Vzz_axis": "along c", "contact_hyperfine_field_T": null}}}, "structure": {"cell": {"a": 3.755, "c": 7.547}, "sites": [["Co", "2a", 0, 0, 0], ["Ru", "2b", 0, 0, 0.5], ["Ir", "4d", 0, 0.5, 0.25]], "relaxed_in": "r²SCAN", "starting_structure": "a calculated one from the Alexandria database"}, "ground_state": {"method": "r²SCAN", "program": "dft", "energy_above_hull_meV_per_atom": 83, "magnetic_order": "ferromagnetic"}, "notes_on_the_results": {"notes": ["At Ru the calculation gives a contact hyperfine field of −22.2 T, counted as positive along the crystal's net spin moment.", "By Löwdin's projections, Ru's d orbitals hold 7.26 electrons, and dxy + dx²−y² − (dxz + dyz)/2 − dz² is +0.12, with z along the axis of Vzz. These counts move charge from anions to cations, so they compare only between sites with like neighbours, and to about 0.03 electron. A positive imbalance makes Vzz more positive, but uneven p orbitals, which aren't counted, often outweigh it.", "The remaining notes are on the crystal's structure and ground state.", "A non-collinear magnetic order, of which none was calculated, is likely to be lower."]}, "run_times": {"this_property": ["r²SCAN single point with electric field gradients, 2 runs (4 atoms, spin-polarised): 32 s (7,776 k-points) and 2.6 min (21,296 k-points) on 16 vCPUs (Intel Xeon).", "r²SCAN single point (4 atoms, 4,800 k-points, spin-polarised): 2.9 min on 4 vCPUs (Intel Xeon).", "Together these used 61 vCPU-minutes."]}}